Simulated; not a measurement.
{"formula": "TaCrP4", "space_group": "Cm", "property": "orbital make-up of the electronic states", "method": {"name": "r²SCAN, with Löwdin's projections of the states", "program": "our DFT code", "known_error": "In our tests on 61 crystals, our DFT code and VASP agreed within 0.05 eV on a centre and 1 point on a share nine times in ten, but another choice of orbitals often changes a share by 10 to 60% of itself, and typically moves a centre by 0.1 eV, or by 0.3 for an early metal's d and 0.7 for a metal's p."}, "notes": ["Our DFT code projects the states on free atoms' orbitals, made orthogonal by Löwdin's method, and our own script averages over energy, so counts and shares are approximate.", "A shell's centre is the mean energy of the middle 80% of its filled states, over all its element's atoms, and its marks are the means around their 10% and 90% points. Its count includes its share of the bonds, so a formally empty shell has one too.", "Energies are from the Fermi level, and states are counted down to −17 eV. A shell may have gaps between its marks, so its centre is a mean and needn't be a level. Weight in a distant band can pull a mark far out, and the centre too.", "Densities of states are of both spins, and are converged to about 5%, except beside narrow peaks and in dips. Those at the Fermi level are averaged over about 0.1 eV, so beside a steep edge they take in its tail.", "The rest of the states lies in shells that aren't named, such as most elements' outer s, or in no orbital, as between the atoms. Most metals' empty p shells aren't projected on, so their neighbours' counts and shares take in part of that weight.", "These states are calculated without spin–orbit coupling, which would split Ta 5d.", "The remaining notes are on the crystal's structure and ground state.", "r²SCAN puts the magnetic metals Cr, Fe and Co too low in energy beside many of their compounds, so one that has been made can seem unstable, most of all where that element is among its competing phases.", "r²SCAN can give a metal moments that are too large, or that the real one lacks, and can choose the wrong order."], "caution": "The crystal's structure or ground state is in some doubt; see the notes after the results.", "values": {"filled_shells": {"Ta 5d": {"electrons_per_atom": 4.2, "centre_eV": -3.46, "lower_mark_eV": -9.4, "upper_mark_eV": -1.0}, "Cr 3d": {"electrons_per_atom": 5.2, "centre_eV": -2.46, "lower_mark_eV": -6.3, "upper_mark_eV": -0.7}, "P 3p": {"electrons_per_atom": 3.4, "centre_eV": -4.08, "lower_mark_eV": -8.7, "upper_mark_eV": -1.5}}, "states_at_the_fermi_level_per_eV_per_atom": 0.25, "mean_states_per_eV_per_atom_in_ranges_from_the_fermi_level": {"−1.5 to 0 eV": 0.42, "−0.3 to 0 eV": 0.29, "0 to 0.3 eV": 0.28, "0 to 1.5 eV": 0.38}, "shares_at_the_fermi_level_percent": {"Cr 3d": 41, "P 3p": 26, "Ta 5d": 26, "the rest": 7}, "states_at_the_fermi_level_per_eV_per_atom_of_its_element": {"Ta 5d": 0.39, "Cr 3d": 0.61, "P 3p": 0.099}}, "structure": {"cell": {"a": 8.54, "b": 3.241, "c": 7.303, "beta": 119.45}, "sites": [["Ta", "2a", 0, 0, 0], ["Cr", "2a", 0.3192, 0, 0.4042], ["P", "2a", 0.0097, 0, 0.6548], ["P", "2a", 0.2896, 0, 0.7139], ["P", "2a", 0.5634, 0, 0.3045], ["P", "2a", 0.7624, 0, 0.1138]], "relaxed_in": "r²SCAN", "starting_structure": "a calculated one from the Open Quantum Materials Database"}, "ground_state": {"method": "r²SCAN", "program": "our DFT code", "energy_above_hull_meV_per_atom": 112, "magnetic_order": "antiferromagnetic"}, "notes_on_the_results": {"notes": ["Within 1.5 eV of the Fermi level the density of states, per eV and atom and averaged over about 0.1 eV, is highest (0.69) at the lower end of that range. Within 1.5 eV of the Fermi level it is lowest (0.19) at −0.60 eV.", "The remaining notes are on the crystal's structure and ground state.", "In its magnetic order, a distortion shifts atoms by up to 0.07 Å, which is averaged out in the structure that is given."]}, "run_times": {"this_property": ["Our DFT code, r²SCAN single point with density of states (24 atoms, 180 k-points, 968-point k-mesh for the density of states, spin-polarised): 4.9 min on 16 vCPUs (AMD EPYC)."]}}